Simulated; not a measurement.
{"material": "amorphous SiO₂/largely crystalline HfO₂ with an oxide layer of 75% Rb and 25% Nb", "family": "dipole layers between amorphous silica and largely crystalline hafnia", "design": {"dopant": "Nb", "codopant": "Rb", "share": 75}, "added_cations_1e14_per_cm2": {"Nb": 1.81, "Rb": 5.44}, "method": "Learned potentials made this structure. NEP89 quenched the two films, and PET-MAD relaxed them, and then, with every mass set to 25 u, melted the middle of the stack at 5000 K, held it at 3200 K for 4.5 ps, cooled it to 1400 K in 9 ps and then to 100 K, and relaxed it. r²SCAN at 500 eV (PAW, Γ point, dipole correction) then relaxed it for up to 12 steps, towards 0.12 eV/Å. Atoms tagged 0 stayed where the potentials put them, and those tagged 2 moved as one body. The undoped stacks' and crystalline oxides' values were calculated beforehand in the DFT code, with the same PAW files. A threshold shift is the vacuum step of a blank, which is the same stack with a layer of HfO₂, less this stack's.", "check_against_measurements": "This method missed its check: for six elements, differences between mean shifts were 0.32 V off, where 0.25 was allowed and predicting no change gives 0.44. That supports a large change's direction, and not its size. The other quantities are unchecked. No measured shift was compared for Nb. No measured shift was compared for Rb.", "limits": "There is no silicon channel, gate metal or fixed charge, and the layer was put at the interface by hand. The potentials have no explicit long-range electrostatics. PET-MAD's energies favour large dipoles more than r²SCAN's do, so it probably exaggerates differences between layers. The slab's free faces can set its gap. The melt's height is fixed by an assumed volume for each oxide, which the added thickness mostly repeats.", "note": "This is one small glass. Its step scatters from glass to glass by 0.6 to 1.2 V, depending on the layer, so only the mean of many is a prediction. A state's shares are as the DFT code divides it among the atoms, and another division would give other shares.", "zero_of_the_shifts": "The blank only adds HfO₂ to HfO₂, which should shift nothing, yet its vacuum step lies 0.26 ± 0.05 V from that of the stack with no layer, for an unknown cause. So the zero of these shifts is unsure by about that much, and those from the blank were mostly more negative than the measured ones.", "threshold_shift_of_all_cells_V": {"mean": -1.664, "standard_error": 0.115, "cells": 126, "mean_from_the_stack_with_no_layer": -1.396}, "r2SCAN": {"vacuum_step_hafnia_less_silica_eV": 1.54, "slab_gap_eV": 2.246, "highest_filled_state_shares": {"O": 0.91, "Si": 0.0, "Hf": 0.06, "Nb": 0.0, "Rb": 0.03}, "lowest_empty_state_shares": {"O": 0.62, "Si": 0.35, "Hf": 0.0, "Nb": 0.0, "Rb": 0.03}, "threshold_shift_V": -2.547, "largest_force_left_eV_per_angstrom": 0.105, "dopants": {"Nb": {"effective_coordination_number": 3.96, "oxygen_bond_angstrom": 1.877, "share_of_its_oxygens_on_Si": 0.44, "share_of_its_oxygens_on_Hf": 0.33}, "Rb": {"effective_coordination_number": 4.65, "oxygen_bond_angstrom": 2.867, "share_of_its_oxygens_on_Si": 0.69, "share_of_its_oxygens_on_Hf": 0.27}}, "Si_O_Si_bridges": 44, "oxygens_on_one_Si": 8, "O_O_bonds": 0}, "structure_from_the_learned_potentials": {"cell_angstrom": [10.5, 10.5, 30.0], "elements": "O Si O Si O O O O O O Si O Si O O O O Si O Si O O O Si O O Si O O O O Si Si Si O O Si O Si O O O O O O O Si Si Si O Si O Si Si O Si O O O O Si O Si Si O O O O O O Si O O Hf O O Hf Hf Hf Hf O Hf O O Hf O Hf Hf Hf Hf O Hf O O O Hf O O Hf Hf O O O O O O O O O O O Hf Hf O O O O O Hf O Hf Hf O Hf Hf O O O Hf O O O O O O O Hf O O O O O O O O Nb Rb Rb Rb O O O O O Rb Rb Rb O Nb O", "tags": "0111001110100100101001000110011000001110001100011101000001111011111110112112122221121222211112211221122221221212112122212112111222211211111212111111111111111111", "positions_angstrom": [[3.092, 1.121, 7.829], [10.072, 9.155, 11.418], [5.264, 6.202, 10.071], [6.924, 9.425, 11.39], [2.183, 6.984, 6.037], [3.866, 6.94, 8.078], [1.395, 2.174, 9.785], [9.833, 8.408, 9.927], [5.902, 0.175, 11.74], [9.058, 6.115, 8.747], [2.698, 9.358, 11.014], [5.565, 9.463, 7.67], [1.804, 0.98, 8.794], [10.444, 6.019, 10.858], [3.583, 2.873, 6.015], [0.832, 9.074, 6.676], [9.497, 2.758, 10.649], [8.568, 6.41, 7.236], [2.404, 10.309, 9.74], [7.041, 9.083, 8.232], [3.903, 4.361, 8.312], [9.908, 7.96, 12.629], [1.005, 6.893, 8.349], [4.42, 4.039, 6.797], [9.868, 6.897, 6.347], [6.184, 8.051, 11.952], [4.899, 9.068, 17.045], [9.535, 0.22, 5.668], [8.294, 2.97, 8.297], [1.051, 2.513, 12.255], [1.308, 8.773, 11.498], [8.001, 0.454, 6.201], [0.483, 0.132, 6.403], [3.167, 1.306, 6.224], [6.786, 10.088, 5.463], [8.024, 4.979, 6.614], [2.816, 5.648, 12.016], [3.754, 1.893, 11.862], [4.56, 0.638, 12.603], [7.524, 7.674, 7.478], [7.779, 2.079, 6.022], [0.487, 0.898, 7.849], [6.886, 9.135, 9.798], [9.574, 5.486, 13.479], [7.997, 10.326, 7.73], [5.934, 3.531, 7.004], [3.774, 6.914, 6.434], [8.228, 3.274, 9.883], [2.599, 2.669, 12.747], [3.409, 9.981, 12.371], [7.532, 3.424, 6.946], [4.113, 6.565, 12.437], [3.947, 5.738, 9.185], [5.308, 9.598, 6.073], [4.627, 8.132, 5.722], [0.841, 7.464, 6.825], [4.285, 0.281, 5.656], [3.874, 8.339, 10.53], [8.419, 9.669, 11.84], [10.455, 0.317, 11.17], [0.321, 1.864, 10.984], [4.343, 5.45, 5.97], [10.287, 6.894, 9.515], [4.92, 7.309, 11.232], [6.904, 3.646, 10.534], [1.545, 6.278, 12.781], [3.047, 4.203, 12.657], [2.805, 5.583, 10.364], [2.302, 5.056, 17.082], [1.712, 0.873, 5.591], [10.394, 6.383, 12.492], [7.041, 1.3, 17.023], [3.864, 3.029, 22.53], [6.76, 8.284, 19.082], [10.492, 4.791, 20.587], [9.064, 8.276, 24.485], [1.358, 8.294, 19.329], [10.361, 3.024, 24.113], [2.45, 8.277, 23.012], [5.113, 3.025, 24.115], [6.584, 10.025, 22.723], [6.815, 1.481, 18.861], [5.143, 9.701, 18.544], [9.113, 6.524, 22.527], [9.314, 10.065, 20.38], [9.064, 1.278, 24.485], [10.361, 6.524, 24.113], [10.362, 10.024, 24.114], [7.698, 1.275, 23.009], [1.477, 4.771, 19.117], [7.828, 6.5, 18.911], [4.15, 2.935, 20.404], [5.237, 1.138, 20.337], [9.113, 10.024, 22.528], [3.815, 8.278, 24.488], [6.705, 4.735, 19.367], [0.228, 6.594, 18.812], [3.814, 4.781, 24.489], [2.448, 4.778, 23.013], [4.083, 6.466, 20.48], [4.299, 2.729, 16.471], [1.005, 4.775, 24.535], [3.814, 1.278, 24.488], [9.064, 4.776, 24.486], [1.336, 6.527, 22.724], [2.741, 1.243, 20.84], [9.114, 3.025, 22.527], [6.258, 8.274, 24.533], [0.046, 1.266, 20.472], [6.586, 3.024, 22.724], [2.449, 2.17, 14.259], [5.112, 10.024, 24.114], [1.518, 1.313, 18.992], [2.729, 6.626, 19.011], [6.257, 1.274, 24.536], [10.484, 8.284, 20.763], [1.335, 3.025, 22.726], [1.336, 10.027, 22.725], [7.699, 4.775, 23.01], [5.271, 8.152, 20.47], [2.448, 1.276, 23.014], [9.344, 6.532, 20.383], [7.983, 8.251, 20.834], [7.698, 8.275, 23.01], [4.044, 9.993, 20.37], [1.921, 1.214, 16.905], [6.347, 8.329, 16.931], [3.864, 10.026, 22.53], [5.112, 6.524, 24.113], [6.584, 6.524, 22.723], [3.864, 6.528, 22.529], [5.533, 3.153, 18.875], [2.604, 9.972, 18.98], [1.006, 8.275, 24.537], [8.04, 1.326, 20.8], [2.717, 8.268, 20.924], [9.442, 3.01, 20.361], [5.271, 4.778, 20.803], [7.996, 4.811, 20.918], [1.006, 1.274, 24.537], [0.281, 3.086, 18.695], [6.257, 4.774, 24.535], [5.223, 6.065, 18.595], [2.699, 4.793, 20.84], [3.719, 7.897, 16.868], [3.925, 5.993, 17.115], [0.453, 3.907, 15.398], [7.184, 6.879, 14.479], [6.535, 3.089, 15.056], [2.75, 3.017, 18.997], [4.286, 10.167, 16.071], [7.827, 9.989, 18.966], [8.047, 3.197, 18.901], [4.865, 1.061, 14.079], [8.982, 10.166, 16.432], [5.24, 1.727, 9.445], [2.318, 8.411, 14.443], [4.904, 5.553, 15.71], [3.442, 1.407, 15.784], [0.114, 9.885, 18.739]]}, "structure_after_r2SCAN": {"cell_angstrom": [10.5, 10.5, 30.0], "elements": "O Si O Si O O O O O O Si O Si O O O O Si O Si O O O Si O O Si O O O O Si Si Si O O Si O Si O O O O O O O Si Si Si O Si O Si Si O Si O O O O Si O Si Si O O O O O O Si O O Hf O O Hf Hf Hf Hf O Hf O O Hf O Hf Hf Hf Hf O Hf O O O Hf O O Hf Hf O O O O O O O O O O O Hf Hf O O O O O Hf O Hf Hf O Hf Hf O O O Hf O O O O O O O Hf O O O O O O O O Nb Rb Rb Rb O O O O O Rb Rb Rb O Nb O", "tags": "0111001110100100101001000110011000001110001100011101000001111011111110112112122221121222211112211221122221221212112122212112111222211211111212111111111111111111", "positions_angstrom": [[3.092, 1.121, 7.829], [10.096, 9.094, 11.418], [5.291, 6.175, 10.036], [6.959, 9.364, 11.352], [2.183, 6.984, 6.037], [3.866, 6.94, 8.078], [1.442, 2.148, 9.824], [9.845, 8.382, 9.912], [5.927, 0.127, 11.532], [9.058, 6.115, 8.747], [2.707, 9.315, 10.983], [5.565, 9.463, 7.67], [1.804, 0.98, 8.794], [10.51, 5.978, 10.831], [3.583, 2.873, 6.015], [0.832, 9.074, 6.676], [9.585, 2.709, 10.656], [8.568, 6.41, 7.236], [2.406, 10.27, 9.7], [7.041, 9.083, 8.232], [3.903, 4.361, 8.312], [9.927, 7.878, 12.596], [1.005, 6.893, 8.349], [4.42, 4.039, 6.797], [9.868, 6.897, 6.347], [6.194, 8.023, 11.934], [5.641, 8.697, 16.865], [9.535, 0.22, 5.668], [8.294, 2.97, 8.297], [1.169, 2.328, 12.357], [1.318, 8.739, 11.461], [8.001, 0.454, 6.201], [0.483, 0.132, 6.403], [3.167, 1.306, 6.224], [6.786, 10.088, 5.463], [8.024, 4.979, 6.614], [2.865, 5.591, 12.024], [3.862, 1.87, 11.865], [4.647, 0.556, 12.489], [7.524, 7.674, 7.478], [7.779, 2.079, 6.022], [0.487, 0.898, 7.849], [6.955, 9.008, 9.78], [9.743, 5.334, 13.424], [7.997, 10.326, 7.73], [5.934, 3.531, 7.004], [3.774, 6.914, 6.434], [8.313, 3.244, 9.903], [2.722, 2.578, 12.842], [3.444, 9.949, 12.311], [7.532, 3.424, 6.946], [4.192, 6.474, 12.424], [3.947, 5.738, 9.185], [5.308, 9.598, 6.073], [4.627, 8.132, 5.722], [0.841, 7.464, 6.825], [4.285, 0.281, 5.656], [3.866, 8.264, 10.516], [8.446, 9.615, 11.814], [10.468, 0.27, 11.183], [0.397, 1.803, 11.054], [4.343, 5.45, 5.97], [10.298, 6.87, 9.519], [4.945, 7.263, 11.222], [7.009, 3.653, 10.565], [1.638, 6.321, 12.748], [3.038, 4.142, 12.656], [2.834, 5.536, 10.366], [3.054, 4.684, 16.97], [1.712, 0.873, 5.591], [10.49, 6.321, 12.479], [7.859, 0.935, 16.88], [4.721, 2.64, 22.408], [7.532, 7.888, 18.952], [11.334, 4.419, 20.492], [9.922, 7.886, 24.363], [2.149, 7.904, 19.238], [11.219, 2.635, 23.991], [3.307, 7.887, 22.89], [5.971, 2.635, 23.993], [7.442, 9.635, 22.601], [7.651, 1.14, 18.73], [5.836, 9.159, 18.417], [9.971, 6.134, 22.405], [10.093, 9.66, 20.248], [9.921, 0.888, 24.363], [11.218, 6.134, 23.991], [11.22, 9.634, 23.992], [8.556, 0.885, 22.887], [2.302, 4.391, 19.044], [8.636, 6.126, 18.777], [4.985, 2.55, 20.277], [6.049, 0.727, 20.117], [9.971, 9.634, 22.406], [4.673, 7.888, 24.366], [7.522, 4.376, 19.243], [1.033, 6.204, 18.694], [4.672, 4.392, 24.367], [3.306, 4.388, 22.891], [4.917, 6.098, 20.361], [4.932, 2.323, 16.439], [1.863, 4.385, 24.413], [4.672, 0.888, 24.366], [9.922, 4.387, 24.364], [2.194, 6.137, 22.602], [3.587, 0.858, 20.728], [9.972, 2.636, 22.405], [7.115, 7.884, 24.411], [0.854, 0.869, 20.358], [7.444, 2.635, 22.602], [2.796, 2.054, 14.334], [5.97, 9.634, 23.992], [2.309, 0.929, 18.935], [3.56, 6.261, 18.866], [7.114, 0.885, 24.414], [11.309, 7.889, 20.676], [2.193, 2.636, 22.604], [2.193, 9.637, 22.603], [8.557, 4.385, 22.888], [6.122, 7.765, 20.404], [3.306, 0.887, 22.892], [10.159, 6.15, 20.266], [8.809, 7.865, 20.681], [8.556, 7.886, 22.888], [4.842, 9.597, 20.252], [2.52, 0.795, 16.82], [7.126, 8.04, 16.708], [4.721, 9.636, 22.408], [5.97, 6.134, 23.991], [7.442, 6.135, 22.601], [4.722, 6.138, 22.407], [6.351, 2.794, 18.74], [3.363, 9.6, 18.88], [1.864, 7.886, 24.415], [8.863, 0.958, 20.651], [3.555, 7.872, 20.792], [10.257, 2.643, 20.25], [6.113, 4.41, 20.675], [8.836, 4.423, 20.781], [1.864, 0.885, 24.415], [1.09, 2.727, 18.601], [7.114, 4.384, 24.413], [6.033, 5.727, 18.451], [3.555, 4.418, 20.71], [4.524, 7.478, 16.578], [4.688, 5.591, 16.996], [0.739, 3.526, 15.837], [7.449, 6.645, 14.268], [7.174, 2.682, 14.981], [3.558, 2.62, 18.896], [4.953, 9.87, 16.002], [8.555, 9.609, 18.854], [8.879, 2.848, 18.759], [5.144, 0.825, 13.938], [9.595, 9.579, 16.295], [5.207, 1.923, 9.498], [2.714, 8.255, 14.65], [5.66, 5.032, 15.624], [4.006, 1.087, 15.71], [0.854, 9.44, 18.618]]}, "run_times": ["melt and quench of 2 cells with the learned potential PET-MAD, 64 runs (160 atoms): 2,134 to 6,205 s each on 4 vCPUs (AMD EPYC, Intel Xeon).", "r²SCAN relaxation, 126 runs (160 atoms): 122 to 906 s each on 16 vCPUs (AMD EPYC, Intel Xeon).", "HSE06 single point, 4 runs (160 atoms): 405 to 897 s each on 16 vCPUs (AMD EPYC, Intel Xeon)."]}